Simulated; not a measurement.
{"title": "A matched pair for the selective deposition of HfO₂: HfCpCl₃, with SiMe₂(NMe₂)₂ as the inhibitor, on W(110) and on SiO₂", "precursor": "HfCpCl₃ [trichloro(cyclopentadienyl)hafnium]", "inhibitor": "SiMe₂(NMe₂)₂ [bis(dimethylamino)dimethylsilane]", "co-reactant": "H₂O [water]", "series": ["Selective deposition: each precursor, after SiMe₂(NMe₂)₂ [bis(dimethylamino)dimethylsilane], on two surfaces. The first is bare W(110), and the second is amorphous SiO₂ with 4.1 OH per nm²", "Selective deposition: HfCpCl₃ [trichloro(cyclopentadienyl)hafnium], after each inhibitor, on two surfaces. The first is bare W(110), and the second is amorphous SiO₂ with 4.1 OH per nm²"], "method": "Plane-wave PAW DFT, on periodic slabs. Learned potentials quenched any glass and proposed the poses and paths, and r²SCAN+rVV10 refined the lowest, so it gives the structures, bond lengths and charges. The other functionals' energies are single points on those structures, with hybrids only where the slab has a gap. A lower pose or path may exist, and only a few sorts of first reaction were searched. On a layer those were up to three sorts at what is left of the surface, and one attack on the inhibitor.", "known_errors": "Such calculations failed our test of whether they predict a measured selectivity. A kinetic rule, which we fixed beforehand, turned their energies into a call of growth on one surface, on the other, or with no selectivity. It was right for 22 of 50 published cases (44%), where always saying “no selectivity” is right for 25. Of the 25 selective cases it got 6 and had 3 backwards, and it called 9 of the other 25 selective. Where all the functionals agreed it was right for 19 of 38. On 24 further cases it got 11, as does that same guess. This tests the slabs, the energies and that rule together, and says nothing of any one energy's accuracy. The simpler comparisons of rates that are given here weren't tested themselves, and neither they nor the methods' agreement should be read as a forecast of whether or where a film grows. Each surface is one small, ideal patch, which is taken to stay as it is. A rate is that of the most reactive site that was found, however scarce, so a face with few such sites can seem as reactive as one with many. Steps, grain boundaries, dirt, later reactions, the precursor's decomposition in the gas and the growth of nuclei are left out, so a ratio of first steps' rates isn't a film's selectivity. This method's transition states missed our check against measurements: r²SCAN+rVV10 put 18 of 19, mostly of small molecules on silicon and metals, lower against the gas than experiments do, and was off by 0.38 eV on average (76% of their mean size, or 3.7 decades in a rate at 250 °C), and rev-vdW-DF2 by 0.30 eV (59%). A second check judged r²SCAN+rVV10's mean errors by pass marks that we fixed beforehand. Its measurements are mostly of small molecules, and its desorptions mostly of weakly bound ones, near 200 K. The 55 free-energy barriers to desorption from metals were 22% off, mostly too high, which passes, but is no better than guessing one value for all (rev-vdW-DF2 was 30% off, mostly too low, and misses). Without Au and Ag r²SCAN+rVV10's error is 32%, which would miss. The 31 on bare oxides and graphite were 18% off, which passes (rev-vdW-DF2 was 29% off, and misses). The 20 prefactors of desorption were 1.5 decades off, mostly too high, which only just passes, but is no better than guessing one value for all. The 16 free-energy barriers to a first reaction on metals were 26% off, mostly too low, which misses (rev-vdW-DF2 was 26% off, mostly too low, and misses). The 14 free-energy barriers to a layer's decomposition on metals were 51% off, mostly too high, which misses, and is no better than guessing one value for all (rev-vdW-DF2 was 50% off, and misses). The worst was four times too high, in a perfect layer that left its fragments no free site, and 3 more layers gave no value. The 10 chances that a precursor reacts at a collision were 4.2 decades off, too high in 8, which misses, and is no better than guessing one value for all (rev-vdW-DF2 was 4.0 decades off, too high in 8, and misses). About half of those references are our estimates from the dose that saturates a face, whereas the calculation is for its best site. The 12 chances that H₂ or CH₄ reacts at a collision with a metal were 1.6 decades off, too high in 12, which passes (rev-vdW-DF2 was 1.0 decades off, too high in 10, and passes). The 43 full layers' densities were 27% off, which misses. On metals the outcome was right for 42 of 43 molecules that react on heating, and 18 of 27 that leave whole, which misses. Another 5 of its slowest cases hadn't ended. No rate was checked for a precursor of Mo, Ru or Hf, on a native oxide, or for any precursor on a layer. The SiO₂ slab isn't in its lowest form. The values here count from the slab as it was prepared, unless they say otherwise.", "definitions": "Energies are electronic ones, in eV, with no zero-point term. A binding energy, a top and a reaction energy count from the surface and the molecule apart, and are negative where they lie lower. A reaction's top is its highest saddle, or what stands in for one, and its products may lie higher still. Its barrier is that top above the whole molecule's bound state, as it's given. No barrier was searched between that state and the gas or a path's start, so the desorption barrier is taken as the binding's size. A reaction's values are those of the site where its path was followed, and its product may lie lower at another. A table of the fastest reaction's rates takes each method's own fastest at each temperature. But on a layer each reaction's way in from the gas was followed too, and gives the top where it's the harder step. A layer's loss counts from the intact layer, with any co-reactant apart. It's that of one of the better-held molecules, so a weaker one may go sooner, and the last ones later. A method that has no value for it is given r²SCAN+rVV10's in the fates. Those and the uptakes are a freshly dosed layer's, before any co-reactant. A star marks what is bound to the surface, and ·H a molecule or ligand that has taken up a hydrogen.", "rates": {"about": "Rates are by transition-state theory, from each named method's energies on r²SCAN+rVV10's structures, with a value for each temperature. The spread is the range of the methods' logarithms. rev-vdW-DF2 and optB88-vdW are close kin, so their agreement shows little. Gases are ideal, with their translation, rigid rotation, symmetry number and spin. Calculated vibrations are r²SCAN+rVV10's harmonic ones, of the whole molecule and of the surface's light atoms that it engages. A small imaginary one counts as real, and any under 50 cm⁻¹ is raised to that. Estimated vibrations come from a rule of ours, which turns a gas's rigid motions into soft vibrations and is fitted to calculated ones, so their prefactors are only typical ones. On 919 calculated states, most of them outside that fit, it misses the free energy's thermal part by 12% on average (about 13-fold in a rate at 280 °C), and by far more with bulky ligands, so it's shifted to match a like calculated state where there is one. For a bulky precursor that is bonded or reacting on an insulator's layer, that shift instead comes from fits of ours to how tightly its structure is held, made on about 4,000 calculated states. With each face left out in turn, they miss those states' thermal part by 5% on average (about threefold in a rate at 250 °C). They're less sure in the most crowded states, and at a top that is no saddle. On a conductor's layer the same fits are used, and are less sure, since they were made on insulators. They're corrected there by half of their mean miss on the clean face, for that precursor or else for others. Every site is taken to cover 0.2 nm², to match the calculated one, to ignore its neighbours and to trap each molecule that strikes it while it's empty. Desorption follows from that by detailed balance. “At once” marks a constant over kT/h, about 10¹³ s⁻¹, where this theory fails and no spread is given. A reaction's rate is how fast an unreacted site is converted for good, if that were its only reaction. A product can fall back until its by-product leaves, or until a further step uses it up, which is assumed to take a second. Only the time that a site spends unreacted is counted, so a rate can exceed that step's. A reaction with no barrier, whose product lies below the bound molecule, is taken straight from the gas, with no wait as that molecule, so its rate is an upper limit. A layer's group that leaves as a molecule counts as lost only once it's in the gas. An H atom that splits off an arriving molecule on a metal is assumed not to return. The rate includes the wait for a molecule, so it can't exceed the collisions, and methods that all reach that limit may still differ on the barrier. Tunnelling, other conformers and a weakly bound molecule's free gliding are left out, so the spread isn't the whole error. These are single steps on an ideal face, and not rates of growth.", "celsius": [150, 250, 350], "pressures_Pa": {"precursor": 10, "inhibitor": 100, "co-reactant": 100}}, "surfaces": {"W(110)": {"is": "bare W(110)", "work_function_eV": {"r²SCAN+rVV10": 4.99}}, "SiO₂": {"is": "amorphous SiO₂ with 4.1 OH per nm²", "note": "This is one patch of 1.5 nm² of one glass, whose sites differ from each other and from other patches'. It has strained small rings, and hollows about 5 Å deep.", "slab's_band_edges_from_the_vacuum_eV": {"r²SCAN+rVV10": {"highest_filled": -8.15, "lowest_empty": -1.93}, "HSE06-D3(BJ)": {"highest_filled": -9.09, "lowest_empty": -1.75}}}}, "precursor_on_the_clean_surfaces": {"W(110)": {"cell": "1.13 nm², 64 atoms before the gas, 3×3 k-points and 510 eV", "doubts": ["Some of these results are doubtful; see the notes after them."], "whole_molecule": {"held_by": "4 bonds between its Hf and the face's W and 5 bonds between its Cl and the face's W", "shortest_distances_Å": {"its Hf to the face's W": 2.88, "its Cl to the face's W": 2.55}, "its_most_stretched_bond": "Hf–Cl, by 20%", "bader_charge_of_the_bound_molecule_e": -0.69, "binding_energy_eV": {"r²SCAN+rVV10": -3.29, "rev-vdW-DF2": -2.86, "optB88-vdW": -2.74, "spread": "0.55 eV (17%)"}, "vibrations": "calculated", "desorption": {"log10_prefactor_per_second_at_250_C": 18.3, "log10_rate_constant_per_second": {"r²SCAN+rVV10": [-19.9, -12.6, -7.7], "rev-vdW-DF2": [-14.8, -8.5, -4.2], "optB88-vdW": [-13.3, -7.2, -3.1], "spread": [6.6, 5.4, 4.6]}}}, "fastest_reaction_by_r²SCAN+rVV10_at_250_C": {"equation": "HfCpCl₃ → Hf(C₅H₅)Cl₂* + Cl*", "doubts": ["Some of these results are doubtful; see the notes after them."], "sort": "scission of its Hf–Cl bond", "bader_charge_of_the_gas's_atoms_at_its_end_e": -0.71, "reaction_energy_eV": {"r²SCAN+rVV10": -3.4, "rev-vdW-DF2": -2.95, "optB88-vdW": -2.82, "spread": "0.58 eV (17%)"}, "vibrations": "calculated", "notes_on_the_results": {"doubts": ["No barrier was found on the path to its product, so its rate is an upper limit."]}}, "log10_rate_of_the_fastest_reaction_per_site_per_second": {"r²SCAN+rVV10": [4.1, 4.1, 4.1], "rev-vdW-DF2": [4.1, 4.1, 4.1], "optB88-vdW": [4.1, 4.1, 4.1], "spread": [0.0, 0.0, 0.0]}, "other_reactions": [{"equation": "HfCpCl₃ → C₅H₄Cl₃Hf* + H*, by C–H scission", "doubts": ["Some of these results are doubtful; see the notes after them."], "r²SCAN+rVV10": {"top_eV": -2.9, "reaction_energy_eV": -4.07}, "notes_on_the_results": {"doubts": ["Another proposed path, which might be lower, came to nothing in DFT."]}}], "notes_on_the_results": {"doubts": ["The bound molecule has a bond far longer than in the gas (Hf–Cl, by 20%), so it's only loosely called whole."]}}, "SiO₂": {"cell": "1.45 nm², 101 atoms before the gas, 1×1 k-points and 540 eV", "whole_molecule": {"held_by": "2 bonds between its Hf and the face's O and 3 hydrogen bonds between its Cl and the face's H", "shortest_distances_Å": {"its Hf to the face's O": 2.35, "its Cl to the face's H": 2.23}, "its_most_stretched_bond": "Hf–Cl, by 6%", "bader_charge_of_the_bound_molecule_e": -0.01, "binding_energy_eV": {"r²SCAN+rVV10": -1.14, "rev-vdW-DF2": -0.85, "optB88-vdW": -1.12, "HSE06-D3(BJ)": -1.18, "ωB97M-V": -1.29, "spread": "0.44 eV (39%)"}, "vibrations": "calculated", "desorption": {"log10_prefactor_per_second_at_250_C": 19.0, "log10_rate_constant_per_second": {"r²SCAN+rVV10": [6.9, 9.2, 10.8], "rev-vdW-DF2": [10.3, 12.0, "at once"], "optB88-vdW": [7.1, 9.4, 10.9], "HSE06-D3(BJ)": [6.4, 8.8, 10.5], "ωB97M-V": [5.1, 7.8, 9.6], "spread": [5.2, 4.2, null]}}}, "fastest_reaction_by_r²SCAN+rVV10_at_250_C": {"equation": "O–H* + HfCpCl₃ → O–Hf(C₅H₅)Cl₂* + HCl", "doubts": ["Some of these results are doubtful; see the notes after them."], "sort": "exchange of its Cl with the face's O–H", "lengths_at_its_top_Å": {"O–H, parting": 1.41, "H–Cl, forming": 1.41, "Hf–O, forming": 2.04}, "barrier_eV": {"r²SCAN+rVV10": 0.72, "rev-vdW-DF2": 0.53, "optB88-vdW": 0.58, "HSE06-D3(BJ)": 0.67, "ωB97M-V": 0.94, "spread": "0.41 eV (57%)"}, "top_eV": {"r²SCAN+rVV10": -0.41, "rev-vdW-DF2": -0.32, "optB88-vdW": -0.54, "HSE06-D3(BJ)": -0.5, "ωB97M-V": -0.35, "spread": "0.22 eV (54%)"}, "reaction_energy_with_the_by_product_in_the_gas_eV": {"r²SCAN+rVV10": -0.43, "rev-vdW-DF2": -0.41, "optB88-vdW": -0.58, "HSE06-D3(BJ)": -0.58, "ωB97M-V": -0.48, "spread": "0.17 eV (40%)"}, "desorption_barrier_of_the_by_product_eV": {"r²SCAN+rVV10": 0.35, "rev-vdW-DF2": 0.31, "optB88-vdW": 0.39, "HSE06-D3(BJ)": 0.37, "ωB97M-V": 0.34, "spread": "0.08 eV (23%)"}, "vibrations": "calculated", "log10_prefactor_per_second_at_250_C": 12.6, "notes_on_the_results": {"doubts": ["Another proposed path, which might be lower, came to nothing in DFT.", "A path with a saddle 0.38 eV lower was passed over, for its poorer product or its other stages."]}}, "log10_rate_of_the_fastest_reaction_per_site_per_second": {"r²SCAN+rVV10": [2.9, 1.9, 1.2], "rev-vdW-DF2": [1.9, 1.0, 0.5], "optB88-vdW": [4.0, 3.1, 2.3], "HSE06-D3(BJ)": [3.8, 2.7, 1.9], "ωB97M-V": [2.1, 1.3, 0.7], "spread": [2.1, 2.1, 1.8]}, "other_reactions": [{"equation": "O–H* + HfCpCl₃ → O–HfCl₃* + CpH", "r²SCAN+rVV10": {"top_eV": -0.02, "reaction_energy_with_the_by_product_in_the_gas_eV": -0.46}, "notes_on_the_results": {"doubts": ["A neighbouring proton served, and at the path's end its group hasn't got the reacting group's own in return."]}}]}}, "inhibitor_on_the_clean_surfaces": {"W(110)": {"cell": "1.13 nm², 64 atoms before the gas, 3×3 k-points and 510 eV", "whole_molecule": {"held_by": "2 bonds between its N and the face's W", "shortest_distances_Å": {"its N to the face's W": 2.38}, "its_most_stretched_bond": "Si–N, by 5%", "bader_charge_of_the_bound_molecule_e": -0.11, "binding_energy_eV": {"r²SCAN+rVV10": -1.95, "rev-vdW-DF2": -1.6, "optB88-vdW": -1.61, "spread": "0.35 eV (18%)"}, "vibrations": "calculated", "desorption": {"log10_prefactor_per_second_at_250_C": 20.9, "log10_rate_constant_per_second": {"r²SCAN+rVV10": [-1.4, 2.9, 5.7], "rev-vdW-DF2": [2.7, 6.2, 8.5], "optB88-vdW": [2.5, 6.1, 8.4], "spread": [4.1, 3.3, 2.8]}}}, "fastest_reaction_by_r²SCAN+rVV10_at_250_C": {"equation": "SiMe₂(NMe₂)₂ → C₆H₁₇N₂Si* + H*, by C–H scission", "sort": "scission of one of its C–H bonds", "lengths_at_its_top_Å": {"C–H, parting": 1.41}, "bader_charge_of_the_gas's_atoms_at_its_end_e": -0.96, "barrier_eV": {"r²SCAN+rVV10": 0.21, "rev-vdW-DF2": 0.23, "optB88-vdW": 0.34, "spread": "0.13 eV (62%)"}, "top_eV": {"r²SCAN+rVV10": -1.74, "rev-vdW-DF2": -1.37, "optB88-vdW": -1.27, "spread": "0.47 eV (27%)"}, "vibrations": "calculated and estimated", "log10_prefactor_per_second_at_250_C": 12.4}, "log10_rate_of_the_fastest_reaction_per_site_per_second": {"r²SCAN+rVV10": [5.3, 5.3, 5.2], "rev-vdW-DF2": [5.3, 5.3, 5.2], "optB88-vdW": [5.3, 5.3, 5.2], "spread": [0.0, 0.0, 0.0]}, "other_reactions": [{"equation": "SiMe₂(NMe₂)₂ → SiMe₂(NMe₂)* + NMe₂*", "doubts": ["Some of these results are doubtful; see the notes after them."], "r²SCAN+rVV10": {"top_eV": -1.76}, "notes_on_the_results": {"doubts": ["On its path the molecule comes near its periodic image, so the values include that contact.", "Its reaction energy is that of a lower form of the product, to which no way was calculated."]}}]}, "SiO₂": {"cell": "1.45 nm², 101 atoms before the gas, 1×1 k-points and 540 eV", "whole_molecule": {"held_by": "2 hydrogen bonds between its N and the face's H", "shortest_distances_Å": {"its N to the face's H": 1.6}, "bader_charge_of_the_bound_molecule_e": 0.17, "binding_energy_eV": {"r²SCAN+rVV10": -1.3, "rev-vdW-DF2": -1.23, "optB88-vdW": -1.45, "HSE06-D3(BJ)": -1.28, "ωB97M-V": -1.21, "spread": "0.24 eV (18%)"}, "vibrations": "calculated", "desorption": {"log10_prefactor_per_second_at_250_C": 20.2, "log10_rate_constant_per_second": {"r²SCAN+rVV10": [5.7, 8.5, 10.3], "rev-vdW-DF2": [6.5, 9.1, 10.9], "optB88-vdW": [3.9, 7.0, 9.1], "HSE06-D3(BJ)": [5.9, 8.6, 10.4], "ωB97M-V": [6.7, 9.3, 11.0], "spread": [2.8, 2.3, 1.9]}}}, "fastest_reaction_by_r²SCAN+rVV10_at_250_C": {"equation": "O–H* + SiMe₂(NMe₂)₂ → O–SiMe₂(NMe₂)* + HNMe₂", "sort": "exchange of its NMe₂ with the face's O–H", "lengths_at_its_top_Å": {"O–H, parting": 1.95, "H–N, forming": 1.02, "Si–O, forming": 2.2}, "barrier_eV": {"r²SCAN+rVV10": 0.5, "rev-vdW-DF2": 0.55, "optB88-vdW": 0.45, "HSE06-D3(BJ)": 0.6, "ωB97M-V": 0.35, "spread": "0.25 eV (50%)"}, "top_eV": {"r²SCAN+rVV10": -0.8, "rev-vdW-DF2": -0.68, "optB88-vdW": -0.99, "HSE06-D3(BJ)": -0.69, "ωB97M-V": -0.86, "spread": "0.31 eV (39%)"}, "desorption_barrier_of_the_by_product_eV": {"r²SCAN+rVV10": 0.41, "rev-vdW-DF2": 0.37, "optB88-vdW": 0.54, "HSE06-D3(BJ)": 0.41, "ωB97M-V": 0.45, "spread": "0.17 eV (41%)"}, "vibrations": "calculated", "log10_prefactor_per_second_at_250_C": 11.3}, "log10_rate_of_the_fastest_reaction_per_site_per_second": {"r²SCAN+rVV10": [3.6, 2.3, 1.4], "rev-vdW-DF2": [2.3, 1.2, 0.4], "optB88-vdW": [4.6, 4.1, 2.9], "HSE06-D3(BJ)": [2.3, 1.2, 0.4], "ωB97M-V": [4.4, 2.9, 1.8], "spread": [2.3, 2.9, 2.5]}}}, "inhibitor_layers": {"W(110)": {"form": "a layer of SiC₄H₁₂N and C₂H₆N from SiMe₂(NMe₂)₂, held by Si–W and N–W bonds (SiMe₂(NMe₂)₂ → SiC₄H₁₂N* + C₂H₆N*)", "molecules_in_the_cell": 2, "molecules_per_nm2": 1.3, "height_Å": 4.6, "bonds_to_the_face_of_its_largest_fragment": {"Si–W": {"for_each_molecule": 2.0, "mean_Å": 2.73}, "N–W": {"for_each_molecule": 1.0, "mean_Å": 2.28}}, "share_of_the_face_hidden_from_above": 0.83, "widest_opening_from_above_Å": 2.0, "widest_opening_with_one_missing_Å": 6.2, "energy_of_adding_the_first_eV": {"r²SCAN+rVV10": -3.34, "rev-vdW-DF2": -3.0, "optB88-vdW": -2.93, "spread": "0.41 eV (12%)"}, "loss_by_heat": {"equation": "C₄H₁₂NSi* → CH₃* + C₃H₉NSi*", "doubts": ["Only the scission of one of each molecule's Si–C bonds was searched. Its other bonds may part far sooner.", "Some of these results are doubtful; see the notes after them."], "top_eV": {"r²SCAN+rVV10": 0.74, "rev-vdW-DF2": 0.73, "optB88-vdW": 0.76, "spread": "0.03 eV (4%)"}, "reaction_energy_eV": {"r²SCAN+rVV10": 0.48, "rev-vdW-DF2": 0.46, "optB88-vdW": 0.49, "spread": "0.03 eV (6%)"}, "vibrations": "calculated and estimated", "log10_rate_of_crossing_its_top_per_molecule_per_second": {"r²SCAN+rVV10": [4.2, 5.9, 7.0], "rev-vdW-DF2": [4.4, 6.0, 7.1], "optB88-vdW": [4.0, 5.7, 6.9], "spread": [0.4, 0.3, 0.2]}, "notes_on_the_results": {"doubts": ["By r²SCAN+rVV10 at 250 °C its product mostly falls back, so its rate of crossing is an upper limit on its decomposing by this path.", "In C₄H₁₂NSi* → CH₃* + C₃H₉NSi* nothing was followed to the gas. Its products lie where the path ended, which may be far above their lowest places. So the molecule may decompose nearly as fast as it crosses that top."]}}, "loss_by_H₂O": {"equation": "C₄H₁₂NSi* + H₂O → C₄H₁₃NOSi + H*", "doubts": ["Some of these results are doubtful; see the notes after them."], "top_eV": {"r²SCAN+rVV10": -0.08, "rev-vdW-DF2": 0.04, "optB88-vdW": 0.07, "spread": "0.15 eV"}, "reaction_energy_with_the_by_product_in_the_gas_eV": {"r²SCAN+rVV10": 0.48, "rev-vdW-DF2": 0.45, "optB88-vdW": 0.45, "spread": "0.03 eV (6%)"}, "vibrations": "calculated", "log10_rate_per_molecule_per_second": {"r²SCAN+rVV10": [-5.7, -0.9, 2.3], "rev-vdW-DF2": [-2.1, 1.9, 2.4], "optB88-vdW": [-2.4, 1.7, 2.1], "spread": [3.6, 2.8, 0.3]}, "notes_on_the_results": {"doubts": ["Its path passes through a minimum at -1.71 eV in r²SCAN+rVV10, and its rate includes the wait there, with another state's vibrations standing in for that minimum's.", "The layer is crowded, in that its weakest molecule gains 0.4 eV less than a lone one in r²SCAN+rVV10. Any one molecule's loss can relieve that, so a fast loss may only thin the layer."]}}}, "SiO₂": {"form": "a layer of SiC₄H₁₂N from SiMe₂(NMe₂)₂, held by Si–O bonds, in place of some of the face's H (SiMe₂(NMe₂)₂ + H* → SiC₄H₁₂N* + C₂H₇N)", "molecules_in_the_cell": 3, "molecules_per_nm2": 2.1, "height_Å": 3.8, "bonds_to_the_face": {"Si–O": {"for_each_molecule": 1.0, "mean_Å": 1.68}}, "share_of_the_face_hidden_from_above": 0.74, "widest_opening_from_above_Å": 4.0, "widest_opening_with_one_missing_Å": 6.1, "face's_protons_left_in_the_cell": {"O–H": 3}, "energy_of_adding_the_first_eV": {"r²SCAN+rVV10": -1.47, "rev-vdW-DF2": -1.4, "optB88-vdW": -1.56, "HSE06-D3(BJ)": -1.49, "ωB97M-V": -1.41, "spread": "0.16 eV (11%)"}, "loss_by_heat": {"equation": "C₄H₁₂NOSi* + H* → C₄H₁₃NOSi", "doubts": ["Some of these results are doubtful; see the notes after them."], "top_eV": {"r²SCAN+rVV10": 2.06, "rev-vdW-DF2": 1.89, "optB88-vdW": 1.96, "HSE06-D3(BJ)": 2.03, "ωB97M-V": 2.03, "spread": "0.17 eV (8%)"}, "reaction_energy_with_the_by_product_in_the_gas_eV": {"r²SCAN+rVV10": 2.52, "rev-vdW-DF2": 2.26, "optB88-vdW": 2.59, "HSE06-D3(BJ)": 2.54, "ωB97M-V": 2.56, "spread": "0.33 eV (13%)"}, "vibrations": "calculated", "log10_rate_per_molecule_per_second": {"r²SCAN+rVV10": [-11.2, -6.6, -3.4], "rev-vdW-DF2": [-9.2, -4.9, -2.0], "optB88-vdW": [-10.5, -5.7, -2.6], "HSE06-D3(BJ)": [-10.9, -6.3, -3.2], "ωB97M-V": [-10.9, -6.3, -3.2], "spread": [2.0, 1.7, 1.4]}, "notes_on_the_results": {"doubts": ["Another proposed path, which might be lower, came to nothing in DFT.", "A path with a saddle 0.22 eV lower was passed over, for its poorer product or its other stages.", "The layer is crowded, in that its weakest molecule gains 0.5 eV less than a lone one in r²SCAN+rVV10. Any one molecule's loss can relieve that, so a fast loss may only thin the layer."]}}, "loss_by_H₂O": {"equation": "C₄H₁₂NSi* + H₂O → C₄H₁₃NOSi + H*", "doubts": ["Some of these results are doubtful; see the notes after them."], "top_eV": {"r²SCAN+rVV10": 0.93, "rev-vdW-DF2": 0.92, "optB88-vdW": 0.92, "HSE06-D3(BJ)": 1.05, "ωB97M-V": 1.04, "spread": "0.13 eV (14%)"}, "reaction_energy_with_the_by_product_in_the_gas_eV": {"r²SCAN+rVV10": 0.35, "rev-vdW-DF2": 0.25, "optB88-vdW": 0.52, "HSE06-D3(BJ)": 0.47, "ωB97M-V": 0.52, "spread": "0.27 eV (77%)"}, "vibrations": "calculated", "log10_rate_per_molecule_per_second": {"r²SCAN+rVV10": [-10.5, -8.3, -6.8], "rev-vdW-DF2": [-10.3, -8.2, -6.7], "optB88-vdW": [-10.3, -8.2, -6.7], "HSE06-D3(BJ)": [-11.8, -9.4, -7.7], "ωB97M-V": [-11.7, -9.3, -7.7], "spread": [1.5, 1.2, 1.0]}, "notes_on_the_results": {"doubts": ["The layer is crowded, in that its weakest molecule gains 0.5 eV less than a lone one in r²SCAN+rVV10. Any one molecule's loss can relieve that, so a fast loss may only thin the layer."]}}}}, "precursor_on_a_full_layer": {"W(110)": {"note": "These take the layer as given, though r²SCAN+rVV10 doesn't show it to stay at 150 or 250 or 350 °C.", "cell": "1.48 nm², with 138 atoms in the slab and its layer, 2×2 k-points and a cutoff of 510 eV", "whole_molecule": {"held_by": "no bond or hydrogen bond, going by distances", "shortest_distances_Å": {"its Cl to an inhibitor's H": 2.87}, "height_of_its_Hf_above_the_undisturbed_layer's_highest_heavy_atom_Å": 3.0, "bader_charge_of_the_bound_molecule_e": 0.0, "binding_energy_eV": {"r²SCAN+rVV10": -0.57, "rev-vdW-DF2": -0.48, "optB88-vdW": -0.67, "spread": "0.19 eV (33%)"}, "vibrations": "estimated", "desorption": {"log10_rate_constant_per_second": {"r²SCAN+rVV10": [12.3, "at once", "at once"], "rev-vdW-DF2": ["at once", "at once", "at once"], "optB88-vdW": [11.1, 12.4, "at once"]}}}, "fastest_reaction_by_r²SCAN+rVV10_at_250_C": {"equation": "HfCpCl₃ → C₅H₄Cl₃Hf* + H*, by C–H scission", "doubts": ["Some of these results are doubtful; see the notes after them."], "sort": "scission of one of its C–H bonds", "lengths_at_its_top_Å": {"C–H, parting": 1.38}, "barrier_eV": {"r²SCAN+rVV10": 1.37, "rev-vdW-DF2": 1.48, "optB88-vdW": 1.53, "spread": "0.16 eV (12%)"}, "top_eV": {"r²SCAN+rVV10": 0.8, "rev-vdW-DF2": 1.0, "optB88-vdW": 0.86, "spread": "0.20 eV (25%)"}, "reaction_energy_eV": {"r²SCAN+rVV10": -0.11, "rev-vdW-DF2": 0.24, "optB88-vdW": 0.09, "spread": "0.35 eV (318%)"}, "vibrations": "estimated", "log10_prefactor_per_second_at_250_C": 11.6, "notes_on_the_results": {"doubts": ["By r²SCAN+rVV10 at 250 °C its H could return within a second, so its rate holds only if that H is carried off.", "The search moved inhibitors by up to 2.4 Å across the face, and the energies include that. No barrier to those moves was calculated, so the layer may block more than this shows."]}}, "log10_rate_of_the_fastest_reaction_per_site_per_second": {"r²SCAN+rVV10": [-11.1, -9.5, -8.3], "rev-vdW-DF2": [-13.5, -11.4, -9.9], "optB88-vdW": [-11.8, -10.0, -8.7], "spread": [2.4, 1.9, 1.6]}, "other_reactions": [{"equation": "HfCpCl₃ → Hf(C₅H₅)Cl₂* + Cl*", "r²SCAN+rVV10": {"top_eV": 0.65, "reaction_energy_eV": 0.48}, "notes_on_the_results": {"doubts": ["At 250 °C its product mostly falls back."]}}]}, "SiO₂": {"cell": "1.45 nm², with 152 atoms in the slab and its layer, 1×1 k-points and a cutoff of 540 eV", "whole_molecule": {"held_by": "no bond or hydrogen bond, going by distances", "shortest_distances_Å": {"its H to the face's O": 2.43}, "height_of_its_Hf_above_the_undisturbed_layer's_highest_heavy_atom_Å": 1.5, "bader_charge_of_the_bound_molecule_e": -0.01, "binding_energy_eV": {"r²SCAN+rVV10": -0.77, "rev-vdW-DF2": -0.71, "optB88-vdW": -1.0, "HSE06-D3(BJ)": -0.86, "ωB97M-V": -0.87, "spread": "0.29 eV (38%)"}, "vibrations": "estimated", "desorption": {"log10_prefactor_per_second_at_250_C": 17.8, "log10_rate_constant_per_second": {"r²SCAN+rVV10": [10.0, 11.5, 12.5], "rev-vdW-DF2": [10.6, 12.0, 12.9], "optB88-vdW": [7.2, 9.2, 10.6], "HSE06-D3(BJ)": [8.8, 10.5, 11.7], "ωB97M-V": [8.7, 10.5, 11.6], "spread": [3.4, 2.8, 2.3]}}}, "fastest_reaction_by_r²SCAN+rVV10_at_250_C": {"equation": "O–H* + HfCpCl₃ → O–Hf(C₅H₅)Cl₂* + HCl", "sort": "exchange of its Cl with the face's O–H", "lengths_at_its_top_Å": {"O–H, parting": 1.34, "H–Cl, forming": 1.46, "Hf–O, forming": 2.09}, "barrier_eV": {"r²SCAN+rVV10": 1.04, "rev-vdW-DF2": 1.19, "optB88-vdW": 1.18, "HSE06-D3(BJ)": 1.2, "ωB97M-V": 1.01, "spread": "0.19 eV (18%)"}, "top_eV": {"r²SCAN+rVV10": 0.28, "rev-vdW-DF2": 0.47, "optB88-vdW": 0.18, "HSE06-D3(BJ)": 0.33, "ωB97M-V": 0.14, "spread": "0.33 eV (118%)"}, "desorption_barrier_of_the_by_product_eV": {"r²SCAN+rVV10": 0.19, "rev-vdW-DF2": 0.08, "optB88-vdW": 0.14, "HSE06-D3(BJ)": 0.07, "ωB97M-V": 0.14, "spread": "0.12 eV (63%)"}, "vibrations": "calculated and estimated", "log10_prefactor_per_second_at_250_C": 11.2}, "log10_rate_of_the_fastest_reaction_per_site_per_second": {"r²SCAN+rVV10": [-5.8, -5.2, -4.8], "rev-vdW-DF2": [-8.1, -7.1, -6.4], "optB88-vdW": [-4.6, -4.3, -4.0], "HSE06-D3(BJ)": [-6.4, -5.7, -5.2], "ωB97M-V": [-4.1, -3.9, -3.7], "spread": [4.0, 3.2, 2.7]}, "other_reactions": [{"equation": "O–H* + HfCpCl₃ → O–HfCl₃* + CpH", "doubts": ["Some of these results are doubtful; see the notes after them."], "r²SCAN+rVV10": {"top_eV": 1.27}, "notes_on_the_results": {"doubts": ["Its saddle wasn't followed down to the reactants and the products."]}}, {"equation": "O–[C₄H₁₂NSi]* + HfCpCl₃ → O–Hf(C₅H₅)Cl₂* + [C₄H₁₂NSi]Cl, where the inhibitor's group is in square brackets"}]}}, "precursor_on_a_layer_with_one_molecule_missing": {"W(110)": {"note": "These take the layer as given, though r²SCAN+rVV10 doesn't show it to stay at 150 or 250 or 350 °C.", "cell": "1.48 nm², with 111 atoms in the slab and its layer, 2×2 k-points and a cutoff of 510 eV", "doubts": ["Some of these results are doubtful; see the notes after them."], "not_searched": ["No further reaction was searched, since in the learned potential the precursor reacts freely with the face itself."], "whole_molecule": {"held_by": "bonding of its Hf to the face's W and bonding of its Cl to the face's W", "shortest_distances_Å": {"its Cl to the face's W": 2.53, "its Hf to the face's W": 2.86}, "height_of_its_Hf_above_the_undisturbed_layer's_highest_heavy_atom_Å": -1.1, "bader_charge_of_the_bound_molecule_e": -0.75, "binding_energy_eV": {"r²SCAN+rVV10": -2.34, "rev-vdW-DF2": -2.0, "optB88-vdW": -1.96, "spread": "0.38 eV (16%)"}, "vibrations": "estimated", "desorption": {"log10_prefactor_per_second_at_250_C": 18.7, "log10_rate_constant_per_second": {"r²SCAN+rVV10": [-8.0, -2.9, 0.6], "rev-vdW-DF2": [-3.9, 0.5, 3.4], "optB88-vdW": [-3.4, 0.8, 3.7], "spread": [4.6, 3.7, 3.1]}}}, "fastest_reaction_by_r²SCAN+rVV10_at_250_C": {"equation": "HfCpCl₃ → its products* (Hf–Cl parted)", "doubts": ["Some of these results are doubtful; see the notes after them."], "sort": "the reaction of a pose as DFT relaxed it", "reaction_energy_eV": {"r²SCAN+rVV10": -2.89, "rev-vdW-DF2": -2.51, "optB88-vdW": -2.47, "spread": "0.42 eV (15%)"}, "vibrations": "estimated", "notes_on_the_results": {"doubts": ["No barrier was found on the path to its product, so its rate is an upper limit.", "That nothing hinders its way from the gas is the learned potential's finding alone."]}}, "log10_rate_of_the_fastest_reaction_per_site_per_second": {"r²SCAN+rVV10": [4.1, 4.1, 4.1], "rev-vdW-DF2": [4.1, 4.1, 4.0], "optB88-vdW": [4.1, 4.1, 3.9], "spread": [0.0, 0.0, 0.2]}, "other_reactions": [{"equation": "HfCpCl₃ → Hf(C₅H₅)Cl₂* + Cl*", "doubts": ["Some of these results are doubtful; see the notes after them."], "r²SCAN+rVV10": {"reaction_energy_eV": -2.84}, "notes_on_the_results": {"doubts": ["No barrier was found.", "That nothing hinders its way from the gas is the learned potential's finding alone."]}}], "notes_on_the_results": {"doubts": ["The search moved inhibitors by up to 1.7 Å across the face, and the energies include that. No barrier to those moves was calculated, so the layer may block more than this shows."]}}, "SiO₂": {"cell": "1.45 nm², with 135 atoms in the slab and its layer, 1×1 k-points and a cutoff of 540 eV", "whole_molecule": {"held_by": "no bond or hydrogen bond, going by distances", "shortest_distances_Å": {"its H to the face's O": 2.3}, "height_of_its_Hf_above_the_undisturbed_layer's_highest_heavy_atom_Å": 0.2, "bader_charge_of_the_bound_molecule_e": 0.01, "binding_energy_eV": {"r²SCAN+rVV10": -0.71, "rev-vdW-DF2": -0.67, "optB88-vdW": -0.94, "HSE06-D3(BJ)": -0.85, "ωB97M-V": -0.81, "spread": "0.27 eV (38%)"}, "vibrations": "estimated", "desorption": {"log10_prefactor_per_second_at_250_C": 17.8, "log10_rate_constant_per_second": {"r²SCAN+rVV10": [10.6, 12.0, 12.9], "rev-vdW-DF2": [11.2, 12.4, "at once"], "optB88-vdW": [7.8, 9.8, 11.0], "HSE06-D3(BJ)": [9.0, 10.7, 11.8], "ωB97M-V": [9.5, 11.1, 12.1], "spread": [3.4, 2.6, null]}}}, "fastest_reaction_by_r²SCAN+rVV10_at_250_C": {"equation": "O–H* + HfCpCl₃ → O–Hf(C₅H₅)Cl₂* + HCl", "sort": "exchange of its Cl with the face's O–H", "lengths_at_its_top_Å": {"O–H, parting": 1.53, "H–Cl, forming": 1.36, "Hf–O, forming": 2.05}, "barrier_eV": {"r²SCAN+rVV10": 0.7, "rev-vdW-DF2": 0.75, "optB88-vdW": 0.66, "HSE06-D3(BJ)": 0.69, "ωB97M-V": 0.63, "spread": "0.12 eV (17%)"}, "top_eV": {"r²SCAN+rVV10": -0.01, "rev-vdW-DF2": 0.08, "optB88-vdW": -0.28, "HSE06-D3(BJ)": -0.16, "ωB97M-V": -0.17, "spread": "0.36 eV"}, "reaction_energy_with_the_by_product_in_the_gas_eV": {"r²SCAN+rVV10": -0.05, "rev-vdW-DF2": -0.03, "optB88-vdW": -0.33, "HSE06-D3(BJ)": -0.26, "ωB97M-V": -0.29, "spread": "0.30 eV"}, "desorption_barrier_of_the_by_product_eV": {"r²SCAN+rVV10": 0.3, "rev-vdW-DF2": 0.3, "optB88-vdW": 0.37, "HSE06-D3(BJ)": 0.33, "ωB97M-V": 0.3, "spread": "0.07 eV (23%)"}, "vibrations": "calculated and estimated", "log10_prefactor_per_second_at_250_C": 12.6, "notes_on_the_results": {"doubts": ["The search met a form of the layer that lies 0.30 eV below the one that it was given, and its energies count from that."]}}, "log10_rate_of_the_fastest_reaction_per_site_per_second": {"r²SCAN+rVV10": [-1.1, -1.2, -1.2], "rev-vdW-DF2": [-2.3, -2.1, -2.0], "optB88-vdW": [2.0, 1.4, 1.0], "HSE06-D3(BJ)": [0.6, 0.2, 0.0], "ωB97M-V": [0.7, 0.3, 0.1], "spread": [4.3, 3.5, 3.0]}, "other_reactions": [{"equation": "O–H* + HfCpCl₃ → O–HfCl₃* + CpH", "r²SCAN+rVV10": {"top_eV": 0.84, "reaction_energy_with_the_by_product_in_the_gas_eV": 0.12}, "notes_on_the_results": {"doubts": ["The search met a form of the layer that lies 0.30 eV below the one that it was given, and its energies count from that."]}}, {"equation": "O–[C₄H₁₂NSi]* + HfCpCl₃ → O–Hf(C₅H₅)Cl₂* + [C₄H₁₂NSi]Cl, where the inhibitor's group is in square brackets", "r²SCAN+rVV10": {"reaction_energy_with_the_by_product_in_the_gas_eV": 0.33}, "notes_on_the_results": {"doubts": ["The search met a form of the layer that lies 0.30 eV below the one that it was given, and its energies count from that."]}}], "notes_on_the_results": {"doubts": ["The search met a form of the layer that lies 0.30 eV below the one that it was given, and its energies count from that."]}}}, "comparison": {"about": "These are calculated steps on ideal slabs, and no forecast of whether or where a film grows, even where the methods agree. A rule that we built on such steps called 22 of 50 published cases of selective deposition rightly (44%), where always saying “no selectivity” gets 25. What follows comes from the same states as the rates above. The precursor's uptake is how often an empty site gains it for at least a second. Where the bound molecule stays that long, every collision is assumed to count, less any that a calculated saddle before that state turns back. Otherwise it's the collisions times the chance of its likeliest reaction that leaves its central atom there. It has a range where a product can fall back or carry that atom off, or where the whole molecule, if it ignored its neighbours, would fill most sites but leaves within a second, as the further step that uses that state up takes a second or no time. Where r²SCAN+rVV10 has a by-product leave within that second, its calculated exit is the further step, and gives no range. By our own criterion the inhibitor stays where a lone molecule takes the layer's form within 100 s at 100 Pa, and then can't return to the gas within a second. A form that loses an H to a metal, or an acidic one to a bare metallic nitride's N or a metal's adsorbed O (whose hop to the metal is assumed), stays instead unless it's over 0.2 eV uphill in free energy, with that H adsorbed or gone as H₂ at 0.1 Pa, and always where we lack the H's energy. The layer is then taken to be complete, unless heat removes one of its molecules, or takes one over the top of a scission on a metal (other than a β hydrogen's), within a second, which may only thin it, and the precursor then has no rate. Nor has it where a form that wouldn't last crosses such a top, or loses one of two fragments other than H, sooner than it returns to the gas. Otherwise, where no form stays the surface is taken to be clean, though a few molecules may still break there, and where only another form does, whose layer wasn't calculated, the precursor has no rate. A layer is full by our own cut-off on what a further molecule gains, and a missing molecule's site is as it was before the inhibitor came. Further bonds, cross-links and reactions of a molecule's leftover ligands are left out, and only a few sorts of loss were searched. A form that has given off a by-product is assumed not to return, though on a hydroxylated oxide it might, by taking a neighbouring OH's proton.", "the_inhibitor's_fate": {"W(110)": {"note": "These leave out a possible way of decomposing, which wasn't searched.", "r²SCAN+rVV10": ["thins or decomposes", "thins or decomposes", "thins or decomposes"], "rev-vdW-DF2": ["thins or decomposes", "thins or decomposes", "thins or decomposes"], "optB88-vdW": ["thins or decomposes", "thins or decomposes", "thins or decomposes"]}, "SiO₂": {"r²SCAN+rVV10": ["stays", "stays", "stays"], "rev-vdW-DF2": ["stays", "stays", "stays"], "optB88-vdW": ["stays", "stays", "stays"], "HSE06-D3(BJ)": ["stays", "stays", "stays"], "ωB97M-V": ["stays", "stays", "stays"]}}, "log10_of_the_precursor's_uptake_on_W(110)_over_that_on_SiO₂": {"without the inhibitor": {"r²SCAN+rVV10": [1.2, 2.2, 2.8], "rev-vdW-DF2": [2.3, 3.1, 3.6], "optB88-vdW": [0.2, 1.0, 1.8], "spread": [2.1, 2.1, 1.8]}}, "at_250_C": {"the inhibitor": "By r²SCAN+rVV10, on W(110) the inhibitor thins or decomposes, and on SiO₂ it stays. On W(110) heat breaks up a better-held molecule of the layer in very roughly 10^-6 s (C₄H₁₂NSi* → CH₃* + C₃H₉NSi*, +0.5 eV), though its fragments may rejoin. What that leaves can differ from the calculated gap. On W(110) H₂O removes a better-held molecule of the layer in about 10^1 s (C₄H₁₂NSi* + H₂O → C₄H₁₃NOSi + H*, +0.5 eV), which may only thin it, as it's crowded. What that leaves can differ from the calculated gap. On SiO₂ one more molecule would still lower the free energy, by up to 0.5 eV, so a real layer may be denser, and may block better. On SiO₂ each of its molecules keeps a reactive group on its Si, whose further reactions are left out.", "without the inhibitor": "By r²SCAN+rVV10, on W(110) the precursor binds by 3.3 eV and stays, and is assumed to be taken up at every collision, which is an upper limit, as any barrier on its way in is left out. On W(110) its bound state already has a bond far longer than in the gas, and so is partly reacted. On SiO₂ the precursor is taken up by reacting (O–H* + HfCpCl₃ → O–Hf(C₅H₅)Cl₂* + HCl), at about 10^2 s⁻¹. On SiO₂ that reaction may have an easier way than the one that is given, so the rate may be too low. Its calculated uptake is at least tenfold faster on W(110) by all 3 methods. It's over 1 s⁻¹ on both by all 3 methods."}}, "run_times": {"about": "Measured hours of all the calculations that this pair draws on, most of which other records share. A card is a GPU.", "programs": ["dft", "dft", "PET-MAD-S 1.6.0", "simple-dftd3 1.7"], "r²SCAN+rVV10": {"core_hours": 1529.44, "card_hours": 0.05}, "rev-vdW-DF2": {"core_hours": 193.11}, "optB88-vdW": {"core_hours": 172.32}, "HSE06-D3(BJ)": {"core_hours": 73.34, "card_hours": 0.07}, "ωB97M-V": {"core_hours": 197.57, "card_hours": 0.14}, "searches, and other runs": {"core_hours": 672.69, "card_hours": 0.24}}}